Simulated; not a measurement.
{"formula": "Na4PbO4", "space_group": "P-1", "property": "point defect", "of": {"defect": "Al on Pb's site"}, "method": {"name": "r²SCAN supercell at one k-point, searched from several starting structures in PBEsol, relaxed in VASP, given its energies by single points in our DFT code, corrected for its size, and set against HSE06's band edges", "program": "VASP 6.6.1 for the supercells' structures, with our DFT code for their energies, our DFT code for the band edges and the permittivity, and pydefect 0.10.1 for the correction", "known_error": "Twenty-four acceptors' levels were 0.26 eV from measured ones on average, and mostly too deep, and localised holes were up to 0.8 eV too deep; formation energies were 0.5 eV off for Schottky and Frenkel pairs, nearly all in halides, and a like calculation of neutral oxygen vacancies was 0.8 eV off. All those tests but the oxygen vacancies' had VASP's energies for the supercells, and not our DFT code's. The cells weren't relaxed again in our DFT code, which would usually change the energies only slightly. A capture's relaxation and emission peak are more sensitive to that."}, "notes": ["Charges from +1 to −1 were calculated, in a supercell of 54 atoms whose images lie 9.8 Å apart. There, at one mean-value k-point, away from Γ, VASP relaxed ten defect structures with PBEsol, and then, with r²SCAN, the best at each charge that the defect held. A relaxation stops, often at its first step in the second functional, once it is predicted to gain under 4 meV more in the first or 8 meV in the second, and that gain is counted. One that runs out of steps may have up to 50 meV left. The size correction (after Kumagai and Oba) uses a static permittivity of 6.7 to 8.5 by axis.", "O₂ is taken as no richer than at 1000 K and 1 bar, and all else is at 0 K.", "Each charge's spin was chosen at a k-point that splits degenerate levels, and in PBEsol unless another came close there, so a higher one may be the true one. Only the nearest neighbours are listed, so longer bonds may be left out. In such a compound of Pb, HSE06's gap may be too wide as well as too narrow, and the levels' depths err with it. The edges' error also passes into the formation energies of charged states, and of those with a shallow or localised carrier.", "The remaining notes are on the crystal's structure and ground state.", "The gap in r²SCAN is typically 20 to 30% too narrow, by our tests."], "caution": "Some of these results are doubtful; see the notes after them.", "values": {"host_band_gap_eV": 2.81, "stable_charges": [1, 0, -1], "transition_levels": [{"charges": "+1/0", "above_valence_band_eV": null, "below_conduction_band_eV": null}, {"charges": "0/-1", "above_valence_band_eV": 2.19, "below_conduction_band_eV": 0.62, "kind": "hole localised at the defect"}], "formation_energy_with_fermi_level_at_valence_band_top_eV": {"+1": null, "0": 0.68, "-1": 2.87}, "formation_energy_with_fermi_level_in_mid_gap_eV": 0.68, "growth_for_these_energies": {"favours_the_defect": "most", "chemical_potentials_from_elements_at_0_K_eV": {"Al": -7.93, "Pb": -2.65}, "in_equilibrium_with": ["the phases into which the crystal would decompose, in its place", "O₂ gas at 1000 K and 1 bar", "solid Na₂PbO₃ from the Materials Project", "solid Na₆PbO₅ from the Materials Project", "solid Na₈Al₂O₇ (structure by analogy)"]}, "unpaired_electrons": {"+1": 2, "0": 1, "-1": 0}, "capture_of_a_carrier": {"charge_before": 0, "captures": "electron", "zero_phonon_line_eV": 0.62, "relaxation_energy_eV": 0.75, "mean_phonon_energy_meV": 51, "huang_rhys_factor": 14.6, "classical_barrier_to_nonradiative_capture_eV": 0.01, "emission_peak_if_radiative_eV": null, "emission_width_at_300_K_eV": null}}, "structure": {"cell": {"a": 5.931, "b": 5.936, "c": 8.965, "alpha": 70.93, "beta": 82.49, "gamma": 68.76}, "sites": [["Na", "2i", 0.2214, 0.1121, 0.2054], ["Na", "2i", 0.2357, 0.9808, 0.5677], ["Na", "2i", 0.2461, 0.564, 0.4086], ["Na", "2i", 0.2518, 0.7481, 0.9949], ["Pb", "2i", 0.225, 0.3389, 0.7709], ["O", "2i", 0.0107, 0.1155, 0.8041], ["O", "2i", 0.0147, 0.685, 0.6225], ["O", "2i", 0.3419, 0.348, 0.9734], ["O", "2i", 0.4915, 0.1996, 0.6146]], "relaxed_in": "r²SCAN", "starting_structure": "a calculated one from the Materials Project"}, "ground_state": {"method": "r²SCAN", "program": "our DFT code", "energy_above_hull_meV_per_atom": 22, "magnetic_order": "none"}, "notes_on_the_results": {"notes": ["Aligned by the mean electrostatic potential, HSE06's valence-band top lies 0.70 eV below r²SCAN's, and its conduction-band bottom 0.30 eV above r²SCAN's, whose gap is 1.82 eV with the supercell's settings. These values leave out spin–orbit coupling, which hardly changes the ground state's gap. Unless it is said below, a deep level stays put while those edges move, so its depth changes by that edge's shift.", "The formation energies and levels are from single points in our DFT code with r²SCAN, at the same k-point, on the structures that VASP relaxed: the perfect cell's and the defect's at charges of +1, 0 and −1, and also as the trapped hole distorts it. The elements' energies are our DFT code's too, as the chemical potentials are. The structures, the spins, the orbitals that decide which states count and the relaxation that follows a capture are VASP's. So are r²SCAN's own gap and band edges above, and the energy by which the perfect crystal traps a carrier, which therefore compares only roughly with the energies here.", "At the level (0/−1) the hole is localised on a pair of O that were 2.96 Å apart. Its energy is taken from the orbital that it empties, in the distorted cell with that orbital filled, since r²SCAN would spread it out, and moves with the valence-band top from r²SCAN to HSE06.", "At a charge of −1, it has 4 O at 1.78 to 1.82 Å, where Pb had 4 O at 2.05 to 2.09 Å. At a charge of +1, with two unpaired electrons and 79% of the atoms' spin on four O, it has 4 O at 1.75 to 1.78 Å, where Pb had 4 O at 2.05 to 2.09 Å. At a charge of 0 the defect has the localised hole. It is shared by two O, which close from 2.96 to 2.79 Å and hold 60% and 27% of its orbital.", "These energies put the crystal 22 meV per atom above its competing phases of other formulas, which is within the functional's error, so it is taken as level with them, which narrows the chemical potentials' range or fixes them.", "At a charge of 0 the defect can capture an electron from the conduction-band bottom, which frees 0.62 eV. The atoms then move, by 1.7 amu^½ Å in mass-weighted distance, and give 0.75 eV to phonons, which is more than that, so it gives off no light. Of that relaxation, 0.35 eV is the correction for the cell's size, mostly for the ions' polarisation beyond it. The motion and its forces are only those within the cell. By the forces that set off that motion, the phonons' mean energy is 51 meV, and so the Huang–Rhys factor is 15. The two states' parabolas cross 0.01 eV up, which is the classical barrier to capture without light. Any error in HSE06's gap passes into these energies. Stiff modes rule the phonons' mean energy, so the Huang–Rhys factor is a lower bound. In our tests in GaN, this method's emission peaks were 0.15 to 0.9 eV too low.", "At a charge of +1 the second hole comes out 2.04 eV less deep than the first, but from plain r²SCAN, which tends to spread such carriers. So that charge may well lie lower, and its energy and levels aren't settled. By this method a hole also traps itself in the perfect crystal, by 0.72 eV, so no more than the rest of its depth binds it to the defect.", "These numbers aren't settled, and are only for information. With the Fermi level at the valence-band top, the formation energy came out at 0.53 eV at a charge of +1. Counted from the valence-band top, the runs put the level (+1/0) at 0.15 eV.", "The remaining notes are on the crystal's structure and ground state.", "Learned potentials relaxed some other structures of this formula and put them higher, and DFT didn't calculate them, so one may still be lower."]}, "run_times": {"this_property": ["Our DFT code, r²SCAN single point (18 atoms, 32 k-points): 19 s on 4 vCPUs (AMD EPYC).", "Our DFT code, HSE06 single point (18 atoms, 32 k-points): 1.8 min on 16 vCPUs (AMD EPYC).", "Our DFT code, r²SCAN single point with band energies (18 atoms, 75 k-points, bands at 4 k-points): 8 s on 16 vCPUs (AMD EPYC).", "Our DFT code, r²SCAN DFPT Γ-point phonons, permittivity and Born charges with their ground state (18 atoms, 60 k-points, further k-points of its own for the field's response): 94 s on 16 vCPUs (AMD EPYC).", "pydefect, finite-size charge corrections, 20 runs: 2 to 4 s each on 4 vCPUs, summing to 48 s.", "Our DFT code, r²SCAN single point, 5 runs (54 atoms, 1 k-point): from 16 s to 42 s (spin-polarised) on 4 vCPUs (Intel Xeon), summing to 2.5 min.", "Our DFT code, r²SCAN single point with band energies (18 atoms, 75 k-points, bands at 13 k-points): 36 s on 4 vCPUs (Intel Xeon).", "Its runs, timed or not, include those on the perfect crystal, and any on an element, but not those behind its hull of competing phases."]}}